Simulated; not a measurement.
{"formula": "Ca3Pt2In3", "space_group": "P-62m", "property": "Bader charges", "method": {"name": "r²SCAN, with Bader's analysis of the density", "program": "our DFT code", "known_error": "In our tests on over 100 crystals, our DFT code's and VASP's mean charges of an element differed by 0.01 e in the median, and by about 0.3 e at most, in perchlorates, where our DFT code's match a calculation with all the electrons."}, "notes": ["A Bader charge is not an oxidation state: in a salt it's usually smaller, and in an alloy it also counts how the atoms share the space.", "Our own script averages the atoms' charges, and gives any maximum of the density on a bond between two like atoms of a non-metal or metalloid to those atoms.", "Electrons between the atoms, as in an electride, count as an atom's unless the density has a maximum there.", "The values leave out spin–orbit coupling."], "values": {"mean_charges_e": {"Ca": 1.37, "Pt": -1.6, "In": -0.31}, "mean_basin_volumes_Å3": {"Ca": 13.8, "Pt": 31.0, "In": 30.5}}, "structure": {"cell": {"a": 7.465, "c": 4.037}, "sites": [["Ca", "3f", 0.4085, 0, 0], ["Pt", "2d", "1/3", "2/3", 0.5], ["In", "3g", 0.7511, 0, 0.5]], "relaxed_in": "r²SCAN", "starting_structure": "a calculated one from the Alexandria database"}, "ground_state": {"method": "r²SCAN", "program": "our DFT code", "energy_above_hull_meV_per_atom": 96, "magnetic_order": "none"}, "run_times": {"this_property": ["Our DFT code, r²SCAN single point with Bader charges (8 atoms, 588 k-points): 33 s on 4 vCPUs (Intel Xeon)."]}}